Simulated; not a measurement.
{"material": "amorphous Nb₀.₆Y₀.₄O₁.₈N₀.₂ on 4H-SiC", "family": "amorphous insulators on GaN and silicon carbide", "design": {"channel": "4H-SiC", "host": "Nb", "guest": "Y", "share": 0.4, "nitrogen": 0.1}, "what": "one periodic stack of amorphous Nb₀.₆Y₀.₄O₁.₈N₀.₂ and 4H-SiC(0001), with two interfaces", "formula": "Nb19Y13C120H24N8O67Si120", "method": "Quenched from the melt with the learned potential PET-MAD, and partly relaxed in r²SCAN with the channel's inner planes held. The barriers use this stack's line-up, HSE06 edges for the channel, and dielectric-dependent PBE0 edges for the vibrating glass. The channel is two mirrored halves, whose backs are capped with hydrogen and face each other across a gap.", "check_against_measurements": {"summary": "Barriers for holes were compared with 18 photoemission values from three groups, mostly of simple oxides on GaN. A change of insulator within one group's values was 0.63 eV off, against 1.03 eV for predicting no change, but among the metal oxides alone it was hardly better than predicting no change. Barriers for electrons failed the same check (1.6 eV off, no better than no change), and oxynitrides, the interface's own dipole and the other properties are unchecked.", "properties": {"barrier for holes": {"bar": "missed, with an error in a change of 0.63 eV, where 0.5 was allowed and predicting no change gives 1.03", "least_change_taken_as_resolved": "0.65 eV"}}, "failed": {"barrier for electrons": "an error in a change of 1.63 eV, against a bar of 0.50 and 1.60 for predicting no change"}}, "known_limit": "Against 12 measured cases on GaN and SiC, ten of this method's conduction edges were within about 0.8 eV, as often high as low. MgO's was about 3 eV too low, and that of an oxide of Al and Ti 1.5 eV too high. So a change in the barrier for electrons between insulators was no better than predicting none.", "caveats": ["By our own rule, a cell is partly crystallised if its cations' strongest Bragg peak is over half a perfect crystal's. Glassy ones have 0.15 to 0.4 of it, and some lie between.", "The hybrid's gaps of these glasses can miss those of real films by about 2 eV either way. Silica's is 9.9 eV against a measured 8.9 (Afanas'ev and Stesmans, 2000), and MgO's barriers on GaN are 2.3 eV for holes and 0.1 for electrons, against a measured 1.2 and 2.8 (Supardan and colleagues, 2019)."], "quench_ps": 13.8, "partly_crystallised": false, "strongest_bragg_peak_of_the_cations": 0.319, "barriers_ev": {"electrons": -0.564, "holes": 2.043}, "r2scan_gap_at_one_k_point_ev": 1.921, "largest_force_left_ev_angstrom": 0.341, "structure_from_learned_potential": {"lattice_angstrom": [[9.228, 5.328, 0.0], [-9.228, 5.328, 0.0], [0.0, 0.0, 46.266]], "sites_fractional": [["Si", 0.9994, 0.5057, 0.5931], ["Si", 0.1602, 0.8416, 0.5926], ["Si", 0.9953, 0.004, 0.5914], ["Si", 0.1657, 0.3394, 0.593], ["Si", 0.3339, 0.673, 0.5942], ["Si", 0.3341, 0.1715, 0.5924], ["Si", 0.4984, 0.5048, 0.5929], ["Si", 0.6656, 0.8434, 0.5916], ["Si", 0.5004, 0.0055, 0.5911], ["Si", 0.6641, 0.3352, 0.5926], ["Si", 0.829, 0.6733, 0.593], ["Si", 0.8344, 0.1748, 0.5916], ["C", 0.1657, 0.6735, 0.5802], ["C", 0.3313, 0.0038, 0.5787], ["C", 0.1666, 0.1709, 0.5798], ["C", 0.332, 0.5053, 0.5793], ["C", 0.4977, 0.8376, 0.5784], ["C", 0.4994, 0.3375, 0.5788], ["C", 0.6643, 0.6736, 0.5789], ["C", 0.8318, 0.0074, 0.578], ["C", 0.6674, 0.1719, 0.5781], ["C", 0.8314, 0.5045, 0.58], ["C", 0.9953, 0.8373, 0.578], ["C", 0.9997, 0.3399, 0.5785], ["Si", 0.1666, 0.6677, 0.5387], ["Si", 0.3327, 0.0004, 0.538], ["Si", 0.1671, 0.1676, 0.5384], ["Si", 0.333, 0.5011, 0.5385], ["Si", 0.4993, 0.8334, 0.5379], ["Si", 0.4998, 0.334, 0.5381], ["Si", 0.6662, 0.668, 0.5382], ["Si", 0.833, 0.0011, 0.5376], ["Si", 0.6671, 0.1677, 0.5377], ["Si", 0.8329, 0.5007, 0.5385], ["Si", 0.999, 0.8336, 0.5378], ["Si", 1.0, 0.3346, 0.538], ["C", 0.1667, 0.5, 0.5244], ["C", 0.3333, 0.8333, 0.5244], ["C", 0.1667, 1.0, 0.5244], ["C", 0.3333, 0.3333, 0.5244], ["C", 0.5, 0.6667, 0.5244], ["C", 0.5, 0.1667, 0.5244], ["C", 0.6667, 0.5, 0.5244], ["C", 0.8333, 0.8333, 0.5244], ["C", 0.6667, 1.0, 0.5244], ["C", 0.8333, 0.3333, 0.5244], ["C", 0.0, 0.6667, 0.5244], ["C", 0.0, 0.1667, 0.5244], ["Si", 0.1667, 0.5, 0.4835], ["Si", 0.3333, 0.8333, 0.4835], ["Si", 0.1667, 1.0, 0.4835], ["Si", 0.3333, 0.3333, 0.4835], ["Si", 0.5, 0.6667, 0.4835], ["Si", 0.5, 0.1667, 0.4835], ["Si", 0.6667, 0.5, 0.4835], ["Si", 0.8333, 0.8333, 0.4835], ["Si", 0.6667, 1.0, 0.4835], ["Si", 0.8333, 0.3333, 0.4835], ["Si", 0.0, 0.6667, 0.4835], ["Si", 0.0, 0.1667, 0.4835], ["C", 0.1667, 0.6667, 0.4698], ["C", 0.3333, 0.0, 0.4698], ["C", 0.1667, 0.1667, 0.4698], ["C", 0.3333, 0.5, 0.4698], ["C", 0.5, 0.8333, 0.4698], ["C", 0.5, 0.3333, 0.4698], ["C", 0.6667, 0.6667, 0.4698], ["C", 0.8333, 0.0, 0.4698], ["C", 0.6667, 0.1667, 0.4698], ["C", 0.8333, 0.5, 0.4698], ["C", 0.0, 0.8333, 0.4698], ["C", 0.0, 0.3333, 0.4698], ["Si", 0.1667, 0.6667, 0.429], ["Si", 0.3333, 0.0, 0.429], ["Si", 0.1667, 0.1667, 0.429], ["Si", 0.3333, 0.5, 0.429], ["Si", 0.5, 0.8333, 0.429], ["Si", 0.5, 0.3333, 0.429], ["Si", 0.6667, 0.6667, 0.429], ["Si", 0.8333, 0.0, 0.429], ["Si", 0.6667, 0.1667, 0.429], ["Si", 0.8333, 0.5, 0.429], ["Si", 0.0, 0.8333, 0.429], ["Si", 0.0, 0.3333, 0.429], ["C", 1.0, 0.5, 0.4156], ["C", 0.1667, 0.8333, 0.4156], ["C", 0.0, 0.0, 0.4156], ["C", 0.1667, 0.3333, 0.4156], ["C", 0.3333, 0.6667, 0.4156], ["C", 0.3333, 0.1667, 0.4156], ["C", 0.5, 0.5, 0.4156], ["C", 0.6667, 0.8333, 0.4156], ["C", 0.5, 1.0, 0.4156], ["C", 0.6667, 0.3333, 0.4156], ["C", 0.8333, 0.6667, 0.4156], ["C", 0.8333, 0.1667, 0.4156], ["Si", 1.0, 0.5, 0.3746], ["Si", 0.1667, 0.8333, 0.3746], ["Si", 0.0, 0.0, 0.3746], ["Si", 0.1667, 0.3333, 0.3746], ["Si", 0.3333, 0.6667, 0.3746], ["Si", 0.3333, 0.1667, 0.3746], ["Si", 0.5, 0.5, 0.3746], ["Si", 0.6667, 0.8333, 0.3746], ["Si", 0.5, 1.0, 0.3746], ["Si", 0.6667, 0.3333, 0.3746], ["Si", 0.8333, 0.6667, 0.3746], ["Si", 0.8333, 0.1667, 0.3746], ["C", 0.1667, 0.6667, 0.361], ["C", 0.3333, 0.0, 0.361], ["C", 0.1667, 0.1667, 0.361], ["C", 0.3333, 0.5, 0.361], ["C", 0.5, 0.8333, 0.361], ["C", 0.5, 0.3333, 0.361], ["C", 0.6667, 0.6667, 0.361], ["C", 0.8333, 0.0, 0.361], ["C", 0.6667, 0.1667, 0.361], ["C", 0.8333, 0.5, 0.361], ["C", 0.0, 0.8333, 0.361], ["C", 0.0, 0.3333, 0.361], ["H", 0.1667, 0.6667, 0.3379], ["H", 0.3333, 0.0, 0.3379], ["H", 0.1667, 0.1667, 0.3379], ["H", 0.3333, 0.5, 0.3379], ["H", 0.5, 0.8333, 0.3379], ["H", 0.5, 0.3333, 0.3379], ["H", 0.6667, 0.6667, 0.3379], ["H", 0.8333, 0.0, 0.3379], ["H", 0.6667, 0.1667, 0.3379], ["H", 0.8333, 0.5, 0.3379], ["H", 0.0, 0.8333, 0.3379], ["H", 0.0, 0.3333, 0.3379], ["Si", 0.9991, 0.4973, 0.0006], ["Si", 0.1658, 0.8273, 0.9999], ["Si", 0.0004, 0.0033, 0.9994], ["Si", 0.1676, 0.3325, 0.9974], ["Si", 0.3337, 0.6666, 0.9986], ["Si", 0.3354, 0.1648, 0.9989], ["Si", 0.5054, 0.504, 1.0], ["Si", 0.6687, 0.8342, 0.0018], ["Si", 0.5006, 0.0, 0.0008], ["Si", 0.6707, 0.3364, 0.999], ["Si", 0.8348, 0.6689, 0.0003], ["Si", 0.8327, 0.1663, 0.0007], ["C", 0.168, 0.6644, 0.0137], ["C", 0.3326, 0.9978, 0.0132], ["C", 0.1697, 0.168, 0.0125], ["C", 0.3342, 0.4998, 0.012], ["C", 0.5, 0.833, 0.0138], ["C", 0.5011, 0.3333, 0.0126], ["C", 0.6691, 0.6686, 0.0144], ["C", 0.8345, 0.0008, 0.0141], ["C", 0.6668, 0.1681, 0.0133], ["C", 0.8339, 0.5015, 0.0139], ["C", 0.0021, 0.8357, 0.0129], ["C", 0.0016, 0.331, 0.0133], ["Si", 0.1673, 0.6664, 0.0543], ["Si", 0.333, 0.9997, 0.0542], ["Si", 0.1674, 0.1672, 0.0538], ["Si", 0.333, 0.4997, 0.0537], ["Si", 0.4994, 0.8329, 0.0545], ["Si", 0.5, 0.3332, 0.0539], ["Si", 0.667, 0.6668, 0.0548], ["Si", 0.8338, 0.0002, 0.0547], ["Si", 0.6668, 0.1673, 0.0543], ["Si", 0.8331, 0.5001, 0.0544], ["Si", 0.0004, 0.8338, 0.0541], ["Si", 0.0008, 0.3328, 0.0541], ["C", 0.1667, 0.5, 0.0679], ["C", 0.3333, 0.8333, 0.0679], ["C", 0.1667, 1.0, 0.0679], ["C", 0.3333, 0.3333, 0.0679], ["C", 0.5, 0.6667, 0.0679], ["C", 0.5, 0.1667, 0.0679], ["C", 0.6667, 0.5, 0.0679], ["C", 0.8333, 0.8333, 0.0679], ["C", 0.6667, 1.0, 0.0679], ["C", 0.8333, 0.3333, 0.0679], ["C", 0.0, 0.6667, 0.0679], ["C", 0.0, 0.1667, 0.0679], ["Si", 0.1667, 0.5, 0.1088], ["Si", 0.3333, 0.8333, 0.1088], ["Si", 0.1667, 1.0, 0.1088], ["Si", 0.3333, 0.3333, 0.1088], ["Si", 0.5, 0.6667, 0.1088], ["Si", 0.5, 0.1667, 0.1088], ["Si", 0.6667, 0.5, 0.1088], ["Si", 0.8333, 0.8333, 0.1088], ["Si", 0.6667, 1.0, 0.1088], ["Si", 0.8333, 0.3333, 0.1088], ["Si", 0.0, 0.6667, 0.1088], ["Si", 0.0, 0.1667, 0.1088], ["C", 0.1667, 0.6667, 0.1225], ["C", 0.3333, 0.0, 0.1225], ["C", 0.1667, 0.1667, 0.1225], ["C", 0.3333, 0.5, 0.1225], ["C", 0.5, 0.8333, 0.1225], ["C", 0.5, 0.3333, 0.1225], ["C", 0.6667, 0.6667, 0.1225], ["C", 0.8333, 0.0, 0.1225], ["C", 0.6667, 0.1667, 0.1225], ["C", 0.8333, 0.5, 0.1225], ["C", 0.0, 0.8333, 0.1225], ["C", 0.0, 0.3333, 0.1225], ["Si", 0.1667, 0.6667, 0.1633], ["Si", 0.3333, 0.0, 0.1633], ["Si", 0.1667, 0.1667, 0.1633], ["Si", 0.3333, 0.5, 0.1633], ["Si", 0.5, 0.8333, 0.1633], ["Si", 0.5, 0.3333, 0.1633], ["Si", 0.6667, 0.6667, 0.1633], ["Si", 0.8333, 0.0, 0.1633], ["Si", 0.6667, 0.1667, 0.1633], ["Si", 0.8333, 0.5, 0.1633], ["Si", 0.0, 0.8333, 0.1633], ["Si", 0.0, 0.3333, 0.1633], ["C", 1.0, 0.5, 0.1768], ["C", 0.1667, 0.8333, 0.1768], ["C", 0.0, 0.0, 0.1768], ["C", 0.1667, 0.3333, 0.1768], ["C", 0.3333, 0.6667, 0.1768], ["C", 0.3333, 0.1667, 0.1768], ["C", 0.5, 0.5, 0.1768], ["C", 0.6667, 0.8333, 0.1768], ["C", 0.5, 1.0, 0.1768], ["C", 0.6667, 0.3333, 0.1768], ["C", 0.8333, 0.6667, 0.1768], ["C", 0.8333, 0.1667, 0.1768], ["Si", 1.0, 0.5, 0.2177], ["Si", 0.1667, 0.8333, 0.2177], ["Si", 0.0, 0.0, 0.2177], ["Si", 0.1667, 0.3333, 0.2177], ["Si", 0.3333, 0.6667, 0.2177], ["Si", 0.3333, 0.1667, 0.2177], ["Si", 0.5, 0.5, 0.2177], ["Si", 0.6667, 0.8333, 0.2177], ["Si", 0.5, 1.0, 0.2177], ["Si", 0.6667, 0.3333, 0.2177], ["Si", 0.8333, 0.6667, 0.2177], ["Si", 0.8333, 0.1667, 0.2177], ["C", 0.1667, 0.6667, 0.2313], ["C", 0.3333, 0.0, 0.2313], ["C", 0.1667, 0.1667, 0.2313], ["C", 0.3333, 0.5, 0.2313], ["C", 0.5, 0.8333, 0.2313], ["C", 0.5, 0.3333, 0.2313], ["C", 0.6667, 0.6667, 0.2313], ["C", 0.8333, 0.0, 0.2313], ["C", 0.6667, 0.1667, 0.2313], ["C", 0.8333, 0.5, 0.2313], ["C", 0.0, 0.8333, 0.2313], ["C", 0.0, 0.3333, 0.2313], ["H", 0.1667, 0.6667, 0.2544], ["H", 0.3333, 0.0, 0.2544], ["H", 0.1667, 0.1667, 0.2544], ["H", 0.3333, 0.5, 0.2544], ["H", 0.5, 0.8333, 0.2544], ["H", 0.5, 0.3333, 0.2544], ["H", 0.6667, 0.6667, 0.2544], ["H", 0.8333, 0.0, 0.2544], ["H", 0.6667, 0.1667, 0.2544], ["H", 0.8333, 0.5, 0.2544], ["H", 0.0, 0.8333, 0.2544], ["H", 0.0, 0.3333, 0.2544], ["O", 0.6701, 0.9121, 0.8575], ["Y", 0.7687, 0.5018, 0.6625], ["Nb", 0.4997, 0.8481, 0.8761], ["Nb", 0.459, 0.9279, 0.7097], ["O", 0.2644, 0.1097, 0.8457], ["Nb", 0.0712, 0.1142, 0.7117], ["O", 0.5247, 0.5193, 0.9648], ["O", 0.3908, 0.7739, 0.7445], ["O", 0.0117, 0.3327, 0.7997], ["O", 0.382, 0.6664, 0.854], ["O", 0.0161, 0.9801, 0.7395], ["O", 0.5253, 0.9687, 0.9112], ["O", 0.9232, 0.0294, 0.8186], ["O", 0.8386, 0.1821, 0.6279], ["Y", 0.9028, 0.9818, 0.8673], ["O", 0.1364, 0.8106, 0.9044], ["O", 0.6645, 0.8672, 0.6272], ["O", 0.6335, 0.0298, 0.7389], ["O", 0.5116, 0.0245, 0.6261], ["Nb", 0.8756, 0.1694, 0.8182], ["O", 0.8024, 0.8718, 0.6733], ["O", 0.8267, 0.6687, 0.9649], ["O", 0.9208, 0.2965, 0.9144], ["O", 0.3405, 0.4928, 0.7268], ["Nb", 0.3057, 0.2763, 0.8268], ["O", 0.1652, 0.517, 0.6805], ["Nb", 0.4835, 0.152, 0.6527], ["Nb", 0.558, 0.084, 0.7714], ["O", 0.0484, 0.492, 0.8593], ["O", 0.6189, 0.5603, 0.6857], ["O", 0.5026, 0.9966, 0.9647], ["O", 0.3375, 0.1485, 0.963], ["Nb", 0.7724, 0.0246, 0.6582], ["O", 0.8265, 0.1552, 0.9652], ["O", 0.9945, 0.4928, 0.9663], ["O", 0.8952, 0.1939, 0.8586], ["Y", 0.9569, 0.6261, 0.8427], ["Y", 0.1505, 0.9717, 0.9383], ["O", 0.4972, 0.7169, 0.9094], ["N", 0.2104, 0.3609, 0.8469], ["O", 0.3527, 0.1716, 0.6285], ["Y", 0.8071, 0.2361, 0.7167], ["O", 0.4053, 0.9127, 0.7905], ["Nb", 0.2244, 0.5412, 0.833], ["Nb", 0.2624, 0.6127, 0.7171], ["O", 0.17, 0.3295, 0.9615], ["N", 0.6457, 0.0428, 0.6824], ["Nb", 0.0545, 0.3416, 0.8864], ["O", 0.2175, 0.2182, 0.7905], ["Nb", 0.9372, 0.1224, 0.9371], ["O", 0.9506, 0.1736, 0.6787], ["O", 0.1995, 0.5024, 0.9065], ["O", 0.1438, 0.8541, 0.6278], ["Y", 0.2038, 0.7377, 0.6591], ["Y", 0.1718, 0.367, 0.7642], ["Nb", 0.6297, 0.3979, 0.7875], ["O", 0.6651, 0.8407, 0.9659], ["Y", 0.3593, 0.4676, 0.9324], ["N", 0.1132, 0.0243, 0.6803], ["Nb", 0.9812, 0.8719, 0.658], ["O", 0.085, 0.1836, 0.901], ["O", 0.8537, 0.546, 0.9124], ["O", 0.4468, 0.7504, 0.6915], ["O", 0.3168, 0.0876, 0.9037], ["O", 0.0041, 0.2437, 0.7322], ["O", 0.6987, 0.2937, 0.7595], ["O", 0.3436, 0.6872, 0.6293], ["O", 0.864, 0.3786, 0.681], ["O", 0.502, 0.4078, 0.8184], ["O", 0.8246, 0.6792, 0.6281], ["Nb", 0.0247, 0.3633, 0.6552], ["O", 0.5315, 0.4003, 0.9167], ["O", 0.5017, 0.5086, 0.6275], ["O", 0.6912, 0.1088, 0.8022], ["N", 0.9953, 0.0187, 0.962], ["O", 0.6538, 0.3214, 0.6284], ["O", 0.9982, 0.5035, 0.6293], ["O", 0.1347, 0.5541, 0.7496], ["O", 0.6027, 0.4939, 0.7584], ["O", 0.1597, 0.813, 0.9644], ["O", 0.4072, 0.0409, 0.7369], ["O", 0.7945, 0.506, 0.8102], ["O", 0.2967, 0.5653, 0.795], ["Nb", 0.2327, 0.9486, 0.8732], ["Y", 0.2283, 0.0442, 0.762], ["N", 0.6747, 0.3444, 0.9614], ["O", 0.0187, 0.8481, 0.8569], ["O", 0.3787, 0.9817, 0.6754], ["O", 0.9818, 0.7083, 0.6736], ["Y", 0.0817, 0.6107, 0.9298], ["Nb", 0.2452, 0.7339, 0.7779], ["Nb", 0.514, 0.8308, 0.9434], ["O", 0.1355, 0.8098, 0.7675], ["O", 0.9768, 0.9955, 0.6262], ["O", 0.5532, 0.2823, 0.6838], ["N", 0.3711, 0.9096, 0.8598], ["Nb", 0.706, 0.505, 0.9391], ["O", 0.8204, 0.9764, 0.9122], ["O", 0.4607, 0.1889, 0.7861], ["O", 0.2588, 0.22, 0.729], ["Y", 0.5443, 0.6736, 0.6581], ["Y", 0.51, 0.1641, 0.9319], ["Y", 0.49, 0.4069, 0.7169], ["N", 0.3456, 0.6779, 0.9603], ["N", 0.1435, 0.3448, 0.6295], ["O", 0.142, 0.6671, 0.8158], ["O", 0.2374, 0.7768, 0.7059]]}, "structure_after_r2scan": {"lattice_angstrom": [[9.228, 5.328, 0.0], [-9.228, 5.328, 0.0], [0.0, 0.0, 46.266]], "sites_fractional": [["Si", 0.0003, 0.5011, 0.5929], ["Si", 0.1633, 0.8373, 0.5919], ["Si", 0.9973, 0.0007, 0.5915], ["Si", 0.1689, 0.3367, 0.5921], ["Si", 0.3358, 0.6697, 0.5934], ["Si", 0.335, 0.1677, 0.5921], ["Si", 0.4987, 0.5004, 0.5928], ["Si", 0.6675, 0.8397, 0.5914], ["Si", 0.5019, 0.0019, 0.5904], ["Si", 0.6645, 0.3312, 0.592], ["Si", 0.8301, 0.6693, 0.5931], ["Si", 0.8365, 0.171, 0.5914], ["C", 0.1664, 0.6693, 0.58], ["C", 0.3329, 0.0008, 0.5785], ["C", 0.1677, 0.1675, 0.5795], ["C", 0.3342, 0.5027, 0.5788], ["C", 0.5001, 0.835, 0.5782], ["C", 0.5001, 0.3341, 0.5787], ["C", 0.6655, 0.67, 0.5791], ["C", 0.8339, 0.0042, 0.578], ["C", 0.6691, 0.1688, 0.578], ["C", 0.8323, 0.5012, 0.5801], ["C", 0.997, 0.834, 0.5783], ["C", 0.0011, 0.3366, 0.5784], ["Si", 0.1665, 0.6668, 0.5385], ["Si", 0.333, 1.0, 0.5378], ["Si", 0.1672, 0.1668, 0.5382], ["Si", 0.3335, 0.5006, 0.5382], ["Si", 0.4998, 0.8331, 0.5377], ["Si", 0.4998, 0.3334, 0.538], ["Si", 0.6664, 0.6673, 0.5382], ["Si", 0.8332, 0.0006, 0.5375], ["Si", 0.6674, 0.1671, 0.5375], ["Si", 0.8331, 0.5002, 0.5384], ["Si", 0.9991, 0.833, 0.5378], ["Si", 0.0001, 0.3341, 0.5378], ["C", 0.1667, 0.5, 0.5244], ["C", 0.3333, 0.8333, 0.5244], ["C", 0.1667, 1.0, 0.5244], ["C", 0.3333, 0.3333, 0.5244], ["C", 0.5, 0.6667, 0.5244], ["C", 0.5, 0.1667, 0.5244], ["C", 0.6667, 0.5, 0.5244], ["C", 0.8333, 0.8333, 0.5244], ["C", 0.6667, 1.0, 0.5244], ["C", 0.8333, 0.3333, 0.5244], ["C", 0.0, 0.6667, 0.5244], ["C", 0.0, 0.1667, 0.5244], ["Si", 0.1667, 0.5, 0.4835], ["Si", 0.3333, 0.8333, 0.4835], ["Si", 0.1667, 1.0, 0.4835], ["Si", 0.3333, 0.3333, 0.4835], ["Si", 0.5, 0.6667, 0.4835], ["Si", 0.5, 0.1667, 0.4835], ["Si", 0.6667, 0.5, 0.4835], ["Si", 0.8333, 0.8333, 0.4835], ["Si", 0.6667, 1.0, 0.4835], ["Si", 0.8333, 0.3333, 0.4835], ["Si", 0.0, 0.6667, 0.4835], ["Si", 0.0, 0.1667, 0.4835], ["C", 0.1667, 0.6667, 0.4698], ["C", 0.3333, 0.0, 0.4698], ["C", 0.1667, 0.1667, 0.4698], ["C", 0.3333, 0.5, 0.4698], ["C", 0.5, 0.8333, 0.4698], ["C", 0.5, 0.3333, 0.4698], ["C", 0.6667, 0.6667, 0.4698], ["C", 0.8333, 0.0, 0.4698], ["C", 0.6667, 0.1667, 0.4698], ["C", 0.8333, 0.5, 0.4698], ["C", 0.0, 0.8333, 0.4698], ["C", 0.0, 0.3333, 0.4698], ["Si", 0.1667, 0.6667, 0.429], ["Si", 0.3333, 0.0, 0.429], ["Si", 0.1667, 0.1667, 0.429], ["Si", 0.3333, 0.5, 0.429], ["Si", 0.5, 0.8333, 0.429], ["Si", 0.5, 0.3333, 0.429], ["Si", 0.6667, 0.6667, 0.429], ["Si", 0.8333, 0.0, 0.429], ["Si", 0.6667, 0.1667, 0.429], ["Si", 0.8333, 0.5, 0.429], ["Si", 0.0, 0.8333, 0.429], ["Si", 0.0, 0.3333, 0.429], ["C", 1.0, 0.5, 0.4156], ["C", 0.1667, 0.8333, 0.4156], ["C", 0.0, 0.0, 0.4156], ["C", 0.1667, 0.3333, 0.4156], ["C", 0.3333, 0.6667, 0.4156], ["C", 0.3333, 0.1667, 0.4156], ["C", 0.5, 0.5, 0.4156], ["C", 0.6667, 0.8333, 0.4156], ["C", 0.5, 1.0, 0.4156], ["C", 0.6667, 0.3333, 0.4156], ["C", 0.8333, 0.6667, 0.4156], ["C", 0.8333, 0.1667, 0.4156], ["Si", 1.0, 0.5, 0.3746], ["Si", 0.1667, 0.8333, 0.3746], ["Si", 0.0, 0.0, 0.3746], ["Si", 0.1667, 0.3333, 0.3746], ["Si", 0.3333, 0.6667, 0.3746], ["Si", 0.3333, 0.1667, 0.3746], ["Si", 0.5, 0.5, 0.3746], ["Si", 0.6667, 0.8333, 0.3746], ["Si", 0.5, 1.0, 0.3746], ["Si", 0.6667, 0.3333, 0.3746], ["Si", 0.8333, 0.6667, 0.3746], ["Si", 0.8333, 0.1667, 0.3746], ["C", 0.1667, 0.6667, 0.361], ["C", 0.3333, 0.0, 0.361], ["C", 0.1667, 0.1667, 0.361], ["C", 0.3333, 0.5, 0.361], ["C", 0.5, 0.8333, 0.361], ["C", 0.5, 0.3333, 0.361], ["C", 0.6667, 0.6667, 0.361], ["C", 0.8333, 0.0, 0.361], ["C", 0.6667, 0.1667, 0.361], ["C", 0.8333, 0.5, 0.361], ["C", 0.0, 0.8333, 0.361], ["C", 0.0, 0.3333, 0.361], ["H", 0.1667, 0.6667, 0.3379], ["H", 0.3333, 0.0, 0.3379], ["H", 0.1667, 0.1667, 0.3379], ["H", 0.3333, 0.5, 0.3379], ["H", 0.5, 0.8333, 0.3379], ["H", 0.5, 0.3333, 0.3379], ["H", 0.6667, 0.6667, 0.3379], ["H", 0.8333, 0.0, 0.3379], ["H", 0.6667, 0.1667, 0.3379], ["H", 0.8333, 0.5, 0.3379], ["H", 0.0, 0.8333, 0.3379], ["H", 0.0, 0.3333, 0.3379], ["Si", 0.9965, 0.4944, 0.0008], ["Si", 0.1632, 0.8263, 0.9996], ["Si", 0.9993, 0.0003, 0.0018], ["Si", 0.1635, 0.3295, 0.9994], ["Si", 0.3299, 0.6633, 0.9993], ["Si", 0.3319, 0.1614, 0.9988], ["Si", 0.5015, 0.4995, 0.9999], ["Si", 0.6669, 0.8313, 0.0018], ["Si", 0.4988, 0.9971, 0.0009], ["Si", 0.6672, 0.3322, 0.9995], ["Si", 0.8312, 0.6648, 0.0003], ["Si", 0.8319, 0.1634, 0.0006], ["C", 0.165, 0.6629, 0.0137], ["C", 0.3309, 0.9955, 0.0131], ["C", 0.169, 0.1664, 0.0135], ["C", 0.3317, 0.4972, 0.0124], ["C", 0.4981, 0.8303, 0.0138], ["C", 0.4981, 0.33, 0.0128], ["C", 0.666, 0.6652, 0.0142], ["C", 0.8314, 0.9979, 0.0146], ["C", 0.6657, 0.1647, 0.0132], ["C", 0.8316, 0.4985, 0.0139], ["C", 0.9991, 0.8315, 0.0133], ["C", 0.9984, 0.3287, 0.014], ["Si", 0.1667, 0.6662, 0.0543], ["Si", 0.3327, 0.9992, 0.0541], ["Si", 0.1677, 0.1671, 0.0543], ["Si", 0.3327, 0.4993, 0.0539], ["Si", 0.4992, 0.8325, 0.0546], ["Si", 0.4994, 0.3325, 0.0539], ["Si", 0.6666, 0.6662, 0.0547], ["Si", 0.833, 0.9997, 0.0549], ["Si", 0.6667, 0.1667, 0.0543], ["Si", 0.8327, 0.4996, 0.0544], ["Si", 0.9998, 0.8327, 0.0543], ["Si", 0.9998, 0.3323, 0.0545], ["C", 0.1667, 0.5, 0.0679], ["C", 0.3333, 0.8333, 0.0679], ["C", 0.1667, 1.0, 0.0679], ["C", 0.3333, 0.3333, 0.0679], ["C", 0.5, 0.6667, 0.0679], ["C", 0.5, 0.1667, 0.0679], ["C", 0.6667, 0.5, 0.0679], ["C", 0.8333, 0.8333, 0.0679], ["C", 0.6667, 1.0, 0.0679], ["C", 0.8333, 0.3333, 0.0679], ["C", 0.0, 0.6667, 0.0679], ["C", 0.0, 0.1667, 0.0679], ["Si", 0.1667, 0.5, 0.1088], ["Si", 0.3333, 0.8333, 0.1088], ["Si", 0.1667, 1.0, 0.1088], ["Si", 0.3333, 0.3333, 0.1088], ["Si", 0.5, 0.6667, 0.1088], ["Si", 0.5, 0.1667, 0.1088], ["Si", 0.6667, 0.5, 0.1088], ["Si", 0.8333, 0.8333, 0.1088], ["Si", 0.6667, 1.0, 0.1088], ["Si", 0.8333, 0.3333, 0.1088], ["Si", 0.0, 0.6667, 0.1088], ["Si", 0.0, 0.1667, 0.1088], ["C", 0.1667, 0.6667, 0.1225], ["C", 0.3333, 0.0, 0.1225], ["C", 0.1667, 0.1667, 0.1225], ["C", 0.3333, 0.5, 0.1225], ["C", 0.5, 0.8333, 0.1225], ["C", 0.5, 0.3333, 0.1225], ["C", 0.6667, 0.6667, 0.1225], ["C", 0.8333, 0.0, 0.1225], ["C", 0.6667, 0.1667, 0.1225], ["C", 0.8333, 0.5, 0.1225], ["C", 0.0, 0.8333, 0.1225], ["C", 0.0, 0.3333, 0.1225], ["Si", 0.1667, 0.6667, 0.1633], ["Si", 0.3333, 0.0, 0.1633], ["Si", 0.1667, 0.1667, 0.1633], ["Si", 0.3333, 0.5, 0.1633], ["Si", 0.5, 0.8333, 0.1633], ["Si", 0.5, 0.3333, 0.1633], ["Si", 0.6667, 0.6667, 0.1633], ["Si", 0.8333, 0.0, 0.1633], ["Si", 0.6667, 0.1667, 0.1633], ["Si", 0.8333, 0.5, 0.1633], ["Si", 0.0, 0.8333, 0.1633], ["Si", 0.0, 0.3333, 0.1633], ["C", 1.0, 0.5, 0.1768], ["C", 0.1667, 0.8333, 0.1768], ["C", 0.0, 0.0, 0.1768], ["C", 0.1667, 0.3333, 0.1768], ["C", 0.3333, 0.6667, 0.1768], ["C", 0.3333, 0.1667, 0.1768], ["C", 0.5, 0.5, 0.1768], ["C", 0.6667, 0.8333, 0.1768], ["C", 0.5, 1.0, 0.1768], ["C", 0.6667, 0.3333, 0.1768], ["C", 0.8333, 0.6667, 0.1768], ["C", 0.8333, 0.1667, 0.1768], ["Si", 1.0, 0.5, 0.2177], ["Si", 0.1667, 0.8333, 0.2177], ["Si", 0.0, 0.0, 0.2177], ["Si", 0.1667, 0.3333, 0.2177], ["Si", 0.3333, 0.6667, 0.2177], ["Si", 0.3333, 0.1667, 0.2177], ["Si", 0.5, 0.5, 0.2177], ["Si", 0.6667, 0.8333, 0.2177], ["Si", 0.5, 1.0, 0.2177], ["Si", 0.6667, 0.3333, 0.2177], ["Si", 0.8333, 0.6667, 0.2177], ["Si", 0.8333, 0.1667, 0.2177], ["C", 0.1667, 0.6667, 0.2313], ["C", 0.3333, 0.0, 0.2313], ["C", 0.1667, 0.1667, 0.2313], ["C", 0.3333, 0.5, 0.2313], ["C", 0.5, 0.8333, 0.2313], ["C", 0.5, 0.3333, 0.2313], ["C", 0.6667, 0.6667, 0.2313], ["C", 0.8333, 0.0, 0.2313], ["C", 0.6667, 0.1667, 0.2313], ["C", 0.8333, 0.5, 0.2313], ["C", 0.0, 0.8333, 0.2313], ["C", 0.0, 0.3333, 0.2313], ["H", 0.1667, 0.6667, 0.2544], ["H", 0.3333, 0.0, 0.2544], ["H", 0.1667, 0.1667, 0.2544], ["H", 0.3333, 0.5, 0.2544], ["H", 0.5, 0.8333, 0.2544], ["H", 0.5, 0.3333, 0.2544], ["H", 0.6667, 0.6667, 0.2544], ["H", 0.8333, 0.0, 0.2544], ["H", 0.6667, 0.1667, 0.2544], ["H", 0.8333, 0.5, 0.2544], ["H", 0.0, 0.8333, 0.2544], ["H", 0.0, 0.3333, 0.2544], ["O", 0.6633, 0.88, 0.8619], ["Y", 0.7932, 0.4889, 0.6612], ["Nb", 0.4831, 0.7965, 0.878], ["Nb", 0.492, 0.9148, 0.7081], ["O", 0.2973, 0.0732, 0.8433], ["Nb", 0.0963, 0.0947, 0.7108], ["O", 0.5137, 0.5086, 0.9647], ["O", 0.4292, 0.7542, 0.7417], ["O", 0.0679, 0.3206, 0.7985], ["O", 0.3969, 0.6223, 0.8538], ["O", 0.0486, 0.9553, 0.7372], ["O", 0.5086, 0.9352, 0.9105], ["O", 0.9327, 0.9998, 0.8162], ["O", 0.8463, 0.1764, 0.6278], ["Y", 0.8891, 0.9312, 0.8647], ["O", 0.0958, 0.7968, 0.9048], ["O", 0.6742, 0.8613, 0.6272], ["O", 0.6685, 0.0067, 0.7387], ["O", 0.5116, 0.0158, 0.6257], ["Nb", 0.923, 0.1621, 0.8181], ["O", 0.826, 0.8639, 0.6734], ["O", 0.8206, 0.6602, 0.9649], ["O", 0.9177, 0.2736, 0.9105], ["O", 0.3662, 0.4758, 0.7215], ["Nb", 0.3396, 0.2408, 0.8246], ["O", 0.1766, 0.5109, 0.6793], ["Nb", 0.4857, 0.1443, 0.6511], ["Nb", 0.598, 0.0599, 0.7717], ["O", 0.067, 0.454, 0.8524], ["O", 0.6556, 0.5543, 0.6854], ["O", 0.5012, 0.9909, 0.9648], ["O", 0.3272, 0.1424, 0.9629], ["Nb", 0.799, 0.0169, 0.6568], ["O", 0.8354, 0.1549, 0.9648], ["O", 0.9924, 0.4848, 0.9665], ["O", 0.9306, 0.1611, 0.8588], ["Y", 0.0027, 0.6116, 0.8351], ["Y", 0.1294, 0.9631, 0.9359], ["O", 0.4947, 0.6892, 0.9119], ["N", 0.2424, 0.3233, 0.8444], ["O", 0.3506, 0.1638, 0.6283], ["Y", 0.8361, 0.2192, 0.7168], ["O", 0.4693, 0.8824, 0.7908], ["Nb", 0.251, 0.4969, 0.829], ["Nb", 0.2878, 0.5985, 0.7142], ["O", 0.1566, 0.3232, 0.9633], ["N", 0.6724, 0.0279, 0.6825], ["Nb", 0.0693, 0.3355, 0.8868], ["O", 0.2512, 0.1917, 0.7879], ["Nb", 0.9757, 0.1452, 0.9406], ["O", 0.9739, 0.1696, 0.6779], ["O", 0.191, 0.5144, 0.9057], ["O", 0.1519, 0.8479, 0.6274], ["Y", 0.2267, 0.7392, 0.6587], ["Y", 0.2166, 0.3493, 0.7609], ["Nb", 0.6595, 0.3708, 0.7855], ["O", 0.6633, 0.838, 0.9658], ["Y", 0.3489, 0.4515, 0.931], ["N", 0.1378, 0.0151, 0.6777], ["Nb", 0.9999, 0.8614, 0.6565], ["O", 0.1593, 0.2511, 0.9096], ["O", 0.8443, 0.5247, 0.9145], ["O", 0.4694, 0.7352, 0.6887], ["O", 0.3087, 0.0585, 0.9032], ["O", 0.0314, 0.2194, 0.7324], ["O", 0.7293, 0.2729, 0.7573], ["O", 0.3453, 0.682, 0.6282], ["O", 0.8776, 0.3654, 0.6824], ["O", 0.5377, 0.3735, 0.8182], ["O", 0.8257, 0.6726, 0.6286], ["Nb", 0.0366, 0.3559, 0.6543], ["O", 0.5232, 0.3843, 0.917], ["O", 0.5002, 0.4985, 0.6274], ["O", 0.7419, 0.118, 0.8024], ["N", 0.9996, 0.0236, 0.9653], ["O", 0.6547, 0.3128, 0.6278], ["O", 0.996, 0.492, 0.6292], ["O", 0.1743, 0.5369, 0.7487], ["O", 0.6138, 0.4617, 0.7583], ["O", 0.1531, 0.8145, 0.964], ["O", 0.4466, 0.0231, 0.7369], ["O", 0.829, 0.4864, 0.8058], ["O", 0.3451, 0.5403, 0.7925], ["Nb", 0.2201, 0.9135, 0.873], ["Y", 0.2631, 0.0253, 0.7591], ["N", 0.665, 0.3334, 0.9622], ["O", 0.0272, 0.8183, 0.8517], ["O", 0.4042, 0.9767, 0.676], ["O", 0.0007, 0.6994, 0.6727], ["Y", 0.0764, 0.6127, 0.931], ["Nb", 0.2987, 0.7137, 0.7763], ["Nb", 0.5043, 0.8194, 0.9447], ["O", 0.1951, 0.8012, 0.7693], ["O", 0.9799, 0.9904, 0.6265], ["O", 0.5656, 0.2694, 0.6825], ["N", 0.3228, 0.8242, 0.8641], ["Nb", 0.6969, 0.4924, 0.9397], ["O", 0.9278, 0.9993, 0.91], ["O", 0.4937, 0.1566, 0.786], ["O", 0.2864, 0.2036, 0.7274], ["Y", 0.5835, 0.6668, 0.6577], ["Y", 0.4963, 0.154, 0.9324], ["Y", 0.5198, 0.3961, 0.7151], ["N", 0.3357, 0.6722, 0.9612], ["N", 0.153, 0.3408, 0.6286], ["O", 0.1849, 0.6351, 0.8117], ["O", 0.2657, 0.7664, 0.7059]]}, "definitions": "The barrier for holes is the channel's valence edge less the insulator's, and that for electrons is the insulator's conduction edge less the channel's. By our own rule, the glass's valence edge passes over one filled level for every 20 anions, which in oxides usually puts it 0.2 to 0.7 eV under the highest, and with nitrogen can put it further. Its conduction edge passes over up to as many empty levels that are spread over fewer than ten atoms.", "run_times": ["r²SCAN and HSE06 on the channel's crystal (8 atoms): 8 s on 16 vCPUs (Intel Xeon).", "melt, quench and vibrations of the glass with PET-MAD, 6 runs (105 atoms): 1,678 to 1,770 s each on 4 vCPUs (AMD EPYC).", "r²SCAN relaxation of the glass in the DFT code, 6 runs (105 atoms): 185 to 627 s each on 16 vCPUs (AMD EPYC, Intel Xeon).", "levels of the glass in the DFT code, once with HSE06 and twice with dielectric-dependent PBE0, 6 runs (105 atoms): 272 to 821 s each on 16 vCPUs (AMD EPYC, Intel Xeon).", "melt and quench of the insulator on the channel with PET-MAD, 10 runs (275 atoms): 678 to 1,442 s each on 16 vCPUs (AMD EPYC, Intel Xeon).", "r²SCAN relaxation of the stack in the DFT code, 10 runs (371 atoms): 176 to 492 s each on 16 vCPUs (AMD EPYC, Intel Xeon)."]}